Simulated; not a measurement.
{"formula": "Ag3MnS4", "space_group": "I-42m", "property": "a calculation that gave no result", "of": {"calculation": "the phonons' Boltzmann equation", "settings": {"functional": "r2SCAN", "temperature": 300, "grain": 100}}, "method": {"name": "the phonons' Boltzmann equation, for the crystal as relaxed in r²SCAN", "program": "dft"}, "notes": ["The remaining notes are on the crystal's structure and ground state.", "Without a U, r²SCAN can turn an insulating sulfide or selenide with moments into a metal, as r²SCAN did GaV₄S₈ in our tests, though most such metals had no gap in HSE06 either.", "r²SCAN can give a metal moments that are too large, or that the real one lacks, and can choose the wrong order."], "structure": {"cell": {"a": 5.679, "c": 10.736}, "sites": [["Ag", "2a", 0, 0, 0], ["Ag", "4d", 0, 0.5, 0.25], ["Mn", "2b", 0, 0, 0.5], ["S", "8i", 0.2228, 0.2228, 0.3874]], "relaxed_in": "r²SCAN", "starting_structure": "a calculated one from the Alexandria database"}, "ground_state": {"method": "r²SCAN", "program": "dft", "energy_above_hull_meV_per_atom": 103, "magnetic_order": "ferromagnetic"}, "notes_on_the_results": {"notes": ["The conductivity isn't settled, since in 9 of the 70 pairs of displaced supercells the electrons settled with other magnetic moments than the crystal's at rest. The supercells have other k-points and another smearing than the ground state, which can change a metal's moments too."]}, "run_times": {"this_calculation": ["Drawing of randomly displaced supercells: 1 s on 4 vCPUs (Intel Xeon).", "r²SCAN single point, 144 runs (spin-polarised): from 19 s (24 atoms, 40 k-points) to 1.8 min (32 atoms, 40 k-points) on 16 vCPUs, summing to 2.1 h.", "Together these used 33 vCPU-hours."]}}